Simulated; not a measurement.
{"formula": "NiP3O9", "space_group": "P-1", "property": "effective masses", "method": {"name": "r²SCAN+U without spin–orbit coupling or phonons, as the bare bands' conductivity masses, averaged over each edge's carriers at 300 K", "program": "The DFT code and BoltzTraP2 26.3.1"}, "notes": ["A carrier's mass is the harmonic mean over directions.", "The distance to the next band is the least at one k-point, among the states within 0.1 eV of the edge.", "The moments are held in their order, which a real crystal may have lost at 300 K. Another order, even of nearly the same energy, can halve or double a heavy mass.", "Values are capped at 50 mₑ. A heavier mass is only rough, and the interpolation's noise can make it far too light.", "These masses can depend strongly on the U, and with the same U two codes differed by a quarter in one of our tests. Real carriers in such a crystal may hop as small polarons, which are left out.", "The remaining notes are on the crystal's structure and ground state.", "In our tests on oxides, the gap in r²SCAN with a U missed measured ones by 0.5 eV on average, and was about as often too wide as too narrow.", "r²SCAN+U can choose the wrong magnetic order, or give one to a crystal that really has none."], "caution": "Some of these results are doubtful; see the notes after them.", "structure": {"cell": {"a": 6.522, "b": 6.855, "c": 7.343, "alpha": 103.1, "beta": 93.01, "gamma": 94.6}, "sites": [["Ni", "2i", 0.1472, 0.093, 0.3631], ["P", "2i", 0.142, 0.2191, 0.9616], ["P", "2i", 0.3164, 0.475, 0.7299], ["P", "2i", 0.3378, 0.9064, 0.7079], ["O", "2i", 0.0538, 0.8468, 0.1566], ["O", "2i", 0.1411, 0.2633, 0.1687], ["O", "2i", 0.1631, 0.9185, 0.5692], ["O", "2i", 0.1915, 0.3533, 0.5595], ["O", "2i", 0.2467, 0.4243, 0.917], ["O", "2i", 0.2864, 0.7036, 0.7782], ["O", "2i", 0.3155, 0.0678, 0.8982], ["O", "2i", 0.4626, 0.5665, 0.3063], ["O", "2i", 0.4486, 0.0779, 0.3431]], "relaxed_in": "r²SCAN+U (U = 2.4 eV on Ni)", "starting_structure": "a calculated one from the Alexandria database"}, "values": {"electron_mass_mₑ": "over 50", "electron_masses_by_direction_mₑ": {"at 21° from [101]": "over 50", "at 17° from b": "over 50", "at 14° from [1−1−1]": "over 50"}, "electron_density_of_states_mass_mₑ": 24, "effective_density_of_conduction_states_at_300_K_per_cm3": 2.9e+21, "distance_to_the_next_conduction_band_of_its_spin_eV": 0.02, "hole_mass_mₑ": 21, "hole_masses_by_direction_mₑ": {"at 18° from [111]": 11, "at 22° from [1−1−1]": 34, "at 21° from [01−1]": "over 50"}, "hole_density_of_states_mass_mₑ": 9.7, "effective_density_of_valence_states_at_300_K_per_cm3": 7.6e+20, "distance_to_the_next_valence_band_of_its_spin_eV": 0.0}, "ground_state": {"method": "r²SCAN+U", "program": "dft", "energy_above_hull_meV_per_atom": 99, "magnetic_order": "antiferromagnetic"}, "notes_on_the_results": {"notes": ["Electrons: 260 mₑ at 21° from [101], 550 at 17° from b and 860 at 14° from [1−1−1], with a harmonic mean of 440. Their density-of-states mass, with all bands and valleys, is 24.0 mₑ. At the edge's own wavevector, the next band of its spin lies 0.04 eV higher. Among the states within 0.1 eV of the edge, that vertical distance falls to about 0.02 eV.", "Holes: 10.7 mₑ at 18° from [111], 33.5 at 22° from [1−1−1] and 53 at 21° from [01−1], with a harmonic mean of 21.1. Their density-of-states mass, with all bands and valleys, is 9.71 mₑ. At the edge's own wavevector, the next band of its spin lies 0.11 eV lower. Among the states within 0.1 eV of the edge, that vertical distance falls to zero.", "The gap of these bands, 0.63 eV, is well under HSE06's, 1.57, but HSE06 can overstate the gaps of such compounds, so either may be the nearer.", "The magnetic cell is twice as large as the crystal's primitive cell. That folds the bands, so the next band can be the same one, brought from another wavevector.", "The remaining notes are on the crystal's structure and ground state.", "Another structure of this formula, one from the Materials Project in space group P1, lies 37 meV per atom below the crystal."], "on_the_method": {"known_error": "We have no test on magnets or on bands as narrow as its electrons' and holes', whose masses depend strongly on the functional and the U, and whose real carriers often hop as small polarons."}}, "run_times": {"this_property": ["r²SCAN+U single point with band energies, 6 runs (52 atoms, 80 k-points, spin-polarised): from 1.8 min (bands at 51 k-points) to 5.4 min (bands at 160 k-points) on 16 vCPUs, summing to 23 min.", "BoltzTraP2, band interpolation and Boltzmann transport (52 atoms, 24 bands, 118 irreducible k-points): 5 s on 4 vCPUs (AMD EPYC).", "Together these used 6.2 vCPU-hours."]}}